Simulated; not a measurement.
{"material": "amorphous SiO₂/largely crystalline HfO₂ with an oxide layer of 50% Sc and 50% Y", "family": "dipole layers between amorphous silica and largely crystalline hafnia", "design": {"dopant": "Y", "codopant": "Sc", "share": 50}, "added_cations_1e14_per_cm2": {"Sc": 3.63, "Y": 3.63}, "method": "Learned potentials made this structure. NEP89 quenched the two films, and PET-MAD relaxed them, and then, with every mass set to 25 u, melted the middle of the stack at 5000 K, held it at 3200 K for 4.5 ps, cooled it to 1400 K in 9 ps and then to 100 K, and relaxed it. r²SCAN at 500 eV (PAW, Γ point, dipole correction) then relaxed it for up to 12 steps, towards 0.12 eV/Å. Atoms tagged 0 stayed where the potentials put them, and those tagged 2 moved as one body. The undoped stacks' and crystalline oxides' values were calculated beforehand in the DFT code, with the same PAW files. A threshold shift is the vacuum step of a blank, which is the same stack with a layer of HfO₂, less this stack's.", "check_against_measurements": "This method missed its check: for six elements, differences between mean shifts were 0.32 V off, where 0.25 was allowed and predicting no change gives 0.44. That supports a large change's direction, and not its size. The other quantities are unchecked. Measured with Sc alone, in other stacks: −0.05 V for a whole film of its oxide, with fixed charge taken out (Adachi et al., ECS Transactions 11(4), 157, 2007). Measured with Y alone, in other stacks: −0.14 V for 0.1 nm of its oxide, and −0.22 V for 0.7 nm (Zheng et al., IEEE Transactions on Electron Devices, 2022).", "limits": "There is no silicon channel, gate metal or fixed charge, and the layer was put at the interface by hand. The potentials have no explicit long-range electrostatics. PET-MAD's energies favour large dipoles more than r²SCAN's do, so it probably exaggerates differences between layers. The slab's free faces can set its gap. The melt's height is fixed by an assumed volume for each oxide, which the added thickness mostly repeats.", "note": "This is one small glass. Its step scatters from glass to glass by 0.6 to 1.2 V, depending on the layer, so only the mean of many is a prediction. A state's shares are as the DFT code divides it among the atoms, and another division would give other shares.", "zero_of_the_shifts": "The blank only adds HfO₂ to HfO₂, which should shift nothing, yet its vacuum step lies 0.26 ± 0.05 V from that of the stack with no layer, for an unknown cause. So the zero of these shifts is unsure by about that much, and those from the blank were mostly more negative than the measured ones.", "threshold_shift_of_all_cells_V": {"mean": -0.287, "standard_error": 0.081, "cells": 128, "mean_from_the_stack_with_no_layer": -0.023}, "r2SCAN": {"vacuum_step_hafnia_less_silica_eV": -1.564, "slab_gap_eV": 3.882, "highest_filled_state_shares": {"O": 0.94, "Si": 0.01, "Hf": 0.01, "Y": 0.01, "Sc": 0.03}, "lowest_empty_state_shares": {"O": 0.4, "Si": 0.0, "Hf": 0.6, "Y": 0.0, "Sc": 0.0}, "threshold_shift_V": -0.024, "largest_force_left_eV_per_angstrom": 0.104, "dopants": {"Sc": {"effective_coordination_number": 4.56, "oxygen_bond_angstrom": 2.047, "share_of_its_oxygens_on_Si": 0.63, "share_of_its_oxygens_on_Hf": 0.47}, "Y": {"effective_coordination_number": 4.61, "oxygen_bond_angstrom": 2.237, "share_of_its_oxygens_on_Si": 0.45, "share_of_its_oxygens_on_Hf": 0.6}}, "Si_O_Si_bridges": 39, "oxygens_on_one_Si": 18, "O_O_bonds": 0}, "structure_from_the_learned_potentials": {"cell_angstrom": [10.5, 10.5, 29.0], "elements": "O Si O O Si O O O O O O O Si Si O O Si Si O O Si O O O O O O Si Si O Si Si O Si Si Si O Si O O O Si Si O O O O O Si Si O O Si Si O O O O O O Si O O O O Si O O O O Si O O O O Hf O O Hf O O O O O O O Hf O O O O O O Hf O O O O Hf O O O Hf Hf O O Hf Hf O O O O O O O O Hf O Hf O Hf Hf O Hf O Hf O Hf O Hf Hf O Hf O O Hf O Hf Hf O O Hf O Hf O Y O Sc O O O O O Y O Y O O O O Sc Sc Y Sc", "tags": "11101010001001110000010010011111101100010101111100010010000101001011001012222211221111222121212211221211112221111112122212222121211121212221121111111111111111111111", "positions_angstrom": [[3.702, 1.884, 9.072], [3.395, 2.921, 14.11], [0.516, 4.139, 12.274], [10.174, 3.996, 5.18], [3.425, 5.904, 13.847], [6.128, 1.006, 5.658], [5.818, 1.331, 10.268], [4.032, 7.667, 8.281], [0.287, 7.834, 7.496], [8.171, 8.088, 7.845], [2.255, 3.709, 10.231], [9.475, 1.37, 5.571], [5.433, 10.312, 6.552], [3.62, 3.517, 9.332], [9.645, 8.244, 9.837], [0.135, 2.018, 10.724], [9.619, 8.668, 8.245], [2.504, 10.096, 6.813], [2.319, 4.42, 5.558], [2.261, 8.677, 6.011], [0.765, 8.012, 5.951], [6.841, 6.795, 9.875], [1.303, 0.606, 6.44], [10.314, 9.224, 5.34], [8.663, 5.876, 11.492], [5.412, 8.695, 6.234], [7.575, 3.194, 5.482], [5.079, 7.944, 14.914], [4.258, 0.833, 10.232], [2.667, 6.71, 12.676], [9.321, 7.372, 11.22], [8.889, 1.787, 10.783], [10.256, 4.324, 9.758], [4.936, 7.294, 6.977], [6.084, 1.775, 15.129], [0.763, 3.601, 10.789], [6.409, 2.52, 7.784], [6.594, 1.3, 8.845], [6.242, 6.45, 7.424], [3.687, 4.367, 13.435], [8.523, 5.543, 8.404], [1.81, 7.782, 11.84], [10.264, 0.127, 6.225], [8.153, 1.464, 9.356], [1.693, 9.221, 12.592], [3.289, 0.979, 11.467], [3.622, 8.719, 14.973], [0.32, 0.611, 13.698], [9.132, 2.937, 5.888], [0.816, 5.0, 5.812], [6.099, 10.469, 8.035], [2.421, 7.972, 10.347], [6.217, 2.586, 6.159], [9.75, 4.507, 8.277], [4.416, 9.713, 10.01], [9.269, 3.171, 7.492], [0.504, 5.069, 7.41], [4.152, 6.164, 6.1], [0.719, 6.55, 5.248], [2.593, 3.09, 15.52], [3.755, 4.588, 6.331], [4.891, 6.606, 13.983], [2.544, 9.824, 8.406], [3.454, 4.271, 7.895], [8.461, 8.283, 12.245], [7.463, 6.754, 8.417], [6.998, 0.913, 14.147], [8.252, 3.186, 11.377], [3.888, 0.28, 6.411], [4.923, 3.544, 5.832], [3.368, 8.731, 9.29], [9.679, 10.195, 7.687], [3.8, 9.335, 18.057], [2.738, 2.502, 21.8], [0.012, 2.493, 21.995], [4.142, 7.743, 22.29], [2.77, 0.744, 23.751], [8.022, 0.745, 23.752], [0.653, 2.344, 14.841], [6.274, 6.418, 19.525], [0.006, 5.99, 21.999], [8.016, 4.244, 23.766], [9.199, 4.218, 20.244], [2.642, 6.022, 15.289], [0.329, 7.146, 11.801], [9.286, 2.658, 14.098], [9.389, 4.24, 22.291], [2.766, 4.242, 23.761], [0.332, 0.738, 23.81], [9.01, 7.766, 20.014], [2.73, 5.987, 21.803], [2.148, 2.18, 13.351], [7.98, 5.988, 21.805], [8.098, 5.796, 19.514], [7.989, 2.504, 21.805], [0.013, 9.488, 21.991], [3.284, 4.296, 20.043], [3.898, 7.726, 20.184], [1.48, 2.492, 23.383], [8.019, 7.741, 23.756], [0.094, 3.975, 15.955], [5.578, 7.748, 23.82], [2.674, 9.502, 19.75], [8.192, 7.668, 14.073], [7.339, 4.164, 18.496], [6.744, 3.158, 15.614], [4.142, 4.244, 22.29], [6.731, 2.496, 23.387], [5.259, 9.492, 21.999], [6.483, 8.54, 14.46], [9.579, 9.625, 18.185], [4.705, 2.054, 14.274], [3.464, 6.319, 18.036], [9.414, 9.029, 14.732], [9.044, 2.286, 17.795], [0.328, 7.741, 23.815], [5.196, 7.594, 18.505], [5.582, 0.744, 23.813], [9.394, 7.739, 22.287], [5.575, 4.244, 23.819], [8.13, 9.712, 19.62], [4.148, 0.746, 22.286], [2.767, 7.741, 23.758], [6.726, 5.993, 23.391], [5.263, 2.497, 21.998], [0.083, 1.081, 18.104], [5.256, 5.996, 22.004], [10.346, 7.631, 18.215], [2.737, 9.491, 21.802], [2.433, 6.145, 19.747], [8.076, 2.618, 19.516], [1.326, 8.018, 19.633], [1.479, 9.488, 23.383], [1.293, 2.796, 18.356], [7.989, 9.491, 21.803], [2.799, 2.36, 19.591], [0.325, 4.24, 23.817], [9.399, 0.74, 22.285], [6.729, 9.493, 23.385], [4.003, 0.615, 20.184], [5.209, 7.446, 16.479], [1.475, 5.988, 23.387], [6.451, 9.154, 18.66], [5.197, 0.542, 18.223], [6.812, 1.026, 19.362], [1.042, 9.437, 14.826], [1.071, 8.162, 16.685], [8.748, 0.493, 13.638], [4.894, 4.121, 10.095], [8.853, 6.357, 17.703], [8.527, 5.718, 14.434], [0.875, 5.799, 18.548], [5.741, 0.799, 16.404], [8.395, 4.207, 16.379], [1.502, 0.553, 19.466], [1.873, 4.497, 16.976], [9.291, 0.869, 20.111], [0.728, 0.814, 16.224], [8.846, 0.513, 11.712], [4.104, 2.195, 18.172], [2.976, 7.62, 16.542], [9.184, 4.359, 12.943], [6.835, 4.792, 10.561], [1.471, 0.729, 12.031]]}, "structure_after_r2SCAN": {"cell_angstrom": [10.5, 10.5, 29.0], "elements": "O Si O O Si O O O O O O O Si Si O O Si Si O O Si O O O O O O Si Si O Si Si O Si Si Si O Si O O O Si Si O O O O O Si Si O O Si Si O O O O O O Si O O O O Si O O O O Si O O O O Hf O O Hf O O O O O O O Hf O O O O O O Hf O O O O Hf O O O Hf Hf O O Hf Hf O O O O O O O O Hf O Hf O Hf Hf O Hf O Hf O Hf O Hf Hf O Hf O O Hf O Hf Hf O O Hf O Hf O Y O Sc O O O O O Y O Y O O O O Sc Sc Y Sc", "tags": "11101010001001110000010010011111101100010101111100010010000101001011001012222211221111222121212211221211112221111112122212222121211121212221121111111111111111111111", "positions_angstrom": [[3.692, 1.898, 9.084], [3.499, 3.172, 14.273], [0.545, 4.217, 12.272], [10.174, 3.996, 5.18], [3.478, 6.178, 14.041], [6.128, 1.006, 5.658], [5.825, 1.36, 10.266], [4.032, 7.667, 8.281], [0.287, 7.834, 7.496], [8.171, 8.088, 7.845], [2.26, 3.73, 10.234], [9.475, 1.37, 5.571], [5.433, 10.312, 6.552], [3.623, 3.532, 9.335], [9.667, 8.259, 9.841], [0.147, 2.067, 10.781], [9.619, 8.668, 8.245], [2.504, 10.096, 6.813], [2.319, 4.42, 5.558], [2.261, 8.677, 6.011], [0.765, 8.012, 5.951], [6.837, 6.78, 9.873], [1.303, 0.606, 6.44], [10.314, 9.224, 5.34], [8.734, 5.913, 11.468], [5.412, 8.695, 6.234], [7.575, 3.194, 5.482], [5.176, 8.238, 15.049], [4.268, 0.87, 10.249], [2.69, 6.943, 12.862], [9.366, 7.419, 11.242], [8.893, 1.836, 10.846], [10.251, 4.334, 9.757], [4.936, 7.294, 6.977], [6.207, 2.062, 15.322], [0.767, 3.653, 10.794], [6.409, 2.52, 7.784], [6.594, 1.3, 8.845], [6.242, 6.45, 7.424], [3.74, 4.639, 13.624], [8.523, 5.543, 8.404], [1.834, 7.937, 11.924], [10.264, 0.127, 6.225], [8.153, 1.482, 9.418], [1.684, 9.39, 12.652], [3.345, 1.048, 11.517], [3.713, 9.007, 15.114], [0.429, 0.852, 13.833], [9.132, 2.937, 5.888], [0.816, 5.0, 5.812], [6.099, 10.469, 8.035], [2.474, 8.036, 10.431], [6.217, 2.586, 6.159], [9.75, 4.507, 8.277], [4.42, 9.758, 10.004], [9.269, 3.171, 7.492], [0.504, 5.069, 7.41], [4.152, 6.164, 6.1], [0.719, 6.55, 5.248], [2.681, 3.349, 15.673], [3.755, 4.588, 6.331], [4.945, 6.873, 14.167], [2.544, 9.824, 8.406], [3.454, 4.271, 7.895], [8.465, 8.318, 12.245], [7.463, 6.754, 8.417], [7.112, 1.17, 14.36], [8.284, 3.245, 11.446], [3.888, 0.28, 6.411], [4.923, 3.544, 5.832], [3.383, 8.751, 9.301], [9.679, 10.195, 7.687], [3.931, 9.653, 18.239], [2.886, 2.843, 21.998], [0.161, 2.835, 22.192], [4.29, 8.084, 22.488], [2.919, 1.086, 23.949], [8.17, 1.087, 23.949], [0.775, 2.581, 14.974], [6.419, 6.715, 19.663], [0.154, 6.331, 22.197], [8.164, 4.586, 23.964], [9.351, 4.55, 20.439], [2.715, 6.326, 15.49], [0.37, 7.264, 11.866], [9.401, 2.872, 14.222], [9.537, 4.582, 22.488], [2.914, 4.583, 23.958], [0.48, 1.08, 24.008], [9.162, 8.095, 20.212], [2.878, 6.329, 22.001], [2.298, 2.383, 13.49], [8.128, 6.329, 22.002], [8.25, 6.12, 19.695], [8.137, 2.845, 22.002], [0.161, 9.83, 22.189], [3.435, 4.618, 20.227], [4.069, 8.058, 20.373], [1.628, 2.834, 23.58], [8.167, 8.082, 23.953], [0.203, 4.21, 16.099], [5.726, 8.089, 24.018], [2.828, 9.821, 19.949], [8.259, 7.86, 14.108], [7.505, 4.478, 18.682], [6.877, 3.446, 15.782], [4.29, 4.586, 22.488], [6.879, 2.837, 23.585], [5.407, 9.834, 22.196], [6.583, 8.784, 14.54], [9.706, 9.945, 18.376], [4.837, 2.352, 14.458], [3.625, 6.664, 18.215], [9.514, 9.22, 14.724], [9.195, 2.597, 17.982], [0.476, 8.083, 24.013], [5.347, 7.917, 18.673], [5.73, 1.086, 24.01], [9.542, 8.081, 22.485], [5.723, 4.586, 24.017], [8.274, 10.05, 19.816], [4.296, 1.088, 22.484], [2.915, 8.082, 23.955], [6.874, 6.335, 23.588], [5.412, 2.838, 22.195], [0.23, 1.388, 18.265], [5.404, 6.337, 22.202], [10.506, 7.962, 18.425], [2.885, 9.833, 22.0], [2.608, 6.462, 19.924], [8.239, 2.944, 19.708], [1.48, 8.338, 19.838], [1.627, 9.83, 23.58], [1.444, 3.098, 18.519], [8.137, 9.833, 22.001], [2.944, 2.681, 19.768], [0.473, 4.581, 24.014], [9.547, 1.082, 22.483], [6.877, 9.834, 23.582], [4.149, 0.935, 20.38], [5.333, 7.802, 16.631], [1.623, 6.33, 23.584], [6.583, 9.484, 18.886], [5.345, 0.851, 18.433], [6.972, 1.354, 19.559], [1.116, 9.65, 14.927], [1.185, 8.488, 16.861], [8.847, 0.752, 13.788], [4.902, 4.122, 10.1], [9.028, 6.679, 17.897], [8.639, 5.923, 14.487], [1.046, 6.117, 18.731], [5.873, 1.111, 16.615], [8.529, 4.485, 16.536], [1.652, 0.857, 19.621], [1.957, 4.793, 17.122], [9.451, 1.201, 20.304], [0.804, 1.076, 16.369], [8.859, 0.621, 11.856], [4.255, 2.512, 18.375], [3.106, 7.965, 16.738], [9.235, 4.502, 12.987], [6.84, 4.804, 10.576], [1.548, 0.921, 12.148]]}, "run_times": ["melt and quench of 2 cells with the learned potential PET-MAD, 64 runs (164 atoms): 2,066 to 5,312 s each on 4 vCPUs (AMD EPYC, Intel Xeon).", "r²SCAN relaxation, 128 runs (164 atoms): 88 to 698 s each on 16 vCPUs (AMD EPYC, Intel Xeon).", "HSE06 single point, 4 runs (164 atoms): 453 to 908 s each on 16 vCPUs (AMD EPYC, Intel Xeon)."]}